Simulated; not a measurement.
{"formula": "CsPCl6", "space_group": "R-3m", "property": "band gap", "method": {"name": "HSE06, without phonons or spin–orbit coupling, but for the values that name the coupling", "program": "dft", "known_error": "In our tests on 150 semiconductors to which it gave 1 to 4 eV, HSE06 missed the measured gap by 0.3 eV on average, and was up to about 1 eV too narrow in ionic ones."}, "notes": ["Coordinates of k are in the reciprocal axes of the conventional cell."], "values": {"band_gap_eV": 2.8, "gap_type": "indirect", "valence_top_at": "zone-boundary point k = (0, 0, 1.5)", "conduction_bottom_at": "Γ", "least_direct_gap_eV": 2.86, "least_direct_gap_at": "zone-boundary point k = (0, 0, 1.5)", "band_gap_with_spin_orbit_eV": 2.78}, "structure": {"cell": {"a": 6.624, "c": 17.648}, "sites": [["Cs", "3a", 0, 0, 0], ["P", "3b", 0, 0, 0.5], ["Cl", "18h", 0.1538, 0.8462, 0.4297]], "relaxed_in": "r²SCAN+rVV10", "starting_structure": "a calculated one, made by putting other elements into a structure from the Materials Project or the Crystallography Open Database and relaxing it with the learned potential PET-OMat"}, "ground_state": {"method": "r²SCAN+rVV10", "program": "dft", "energy_above_hull_meV_per_atom": 20, "band_gap_eV": 1.82, "magnetic_order": "none"}, "notes_on_the_results": {"notes": ["The gap with spin–orbit coupling is HSE06's, less the 0.02 eV that the coupling takes from the gap in r²SCAN on this structure.", "The remaining notes are on the crystal's structure and ground state.", "The crystal lies 20 meV per atom above another structure of this formula, one from OQMD in space group Pa-3."]}, "run_times": {"this_property": ["HSE06 single point with band energies (8 atoms, 50 k-points, bands at 2 k-points): 14 s on 16 vCPUs (Intel Xeon).", "r²SCAN single point, 2 runs (8 atoms): 5 s (50 k-points) and 7 s (6×6×6 k-mesh) on 4 vCPUs (AMD EPYC).", "r²SCAN single point with band energies, 3 runs (8 atoms, 50 k-points): from 5 s (bands at 15 k-points) to 8 s (bands at 50 k-points) on 4 vCPUs (AMD EPYC), summing to 19 s.", "r²SCAN+SOC single point with band energies (8 atoms, 50 k-points, with a search for the band edges over many further k-points): 5 s on 16 vCPUs (AMD EPYC).", "Together these used 7.1 vCPU-minutes.", "Of these, the runs added for a study of the band edges with spin–orbit coupling (methods run: r²SCAN, r²SCAN+SOC) used 3.4 vCPU-minutes.", "A calculation may also rest on runs that weren't added for it."]}}